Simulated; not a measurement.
{"material": "amorphous SiO₂/largely crystalline HfO₂ with an oxide layer of 75% Y and 25% La", "family": "dipole layers between amorphous silica and largely crystalline hafnia", "design": {"dopant": "Y", "codopant": "La", "share": 25}, "added_cations_1e14_per_cm2": {"La": 1.81, "Y": 5.44}, "method": "Learned potentials made this structure. NEP89 quenched the two films, and PET-MAD relaxed them, and then, with every mass set to 25 u, melted the middle of the stack at 5000 K, held it at 3200 K for 4.5 ps, cooled it to 1400 K in 9 ps and then to 100 K, and relaxed it. r²SCAN at 500 eV (PAW, Γ point, dipole correction) then relaxed it for up to 12 steps, towards 0.12 eV/Å. Atoms tagged 0 stayed where the potentials put them, and those tagged 2 moved as one body. The undoped stacks' and crystalline oxides' values were calculated beforehand in the DFT code, with the same PAW files. A threshold shift is the vacuum step of a blank, which is the same stack with a layer of HfO₂, less this stack's.", "check_against_measurements": "This method missed its check: for six elements, differences between mean shifts were 0.32 V off, where 0.25 was allowed and predicting no change gives 0.44. That supports a large change's direction, and not its size. The other quantities are unchecked. Measured with Y alone, in other stacks: −0.14 V for 0.1 nm of its oxide, and −0.22 V for 0.7 nm (Zheng et al., IEEE Transactions on Electron Devices, 2022).", "limits": "There is no silicon channel, gate metal or fixed charge, and the layer was put at the interface by hand. The potentials have no explicit long-range electrostatics. PET-MAD's energies favour large dipoles more than r²SCAN's do, so it probably exaggerates differences between layers. The slab's free faces can set its gap. The melt's height is fixed by an assumed volume for each oxide, which the added thickness mostly repeats.", "note": "This is one small glass. Its step scatters from glass to glass by 0.6 to 1.2 V, depending on the layer, so only the mean of many is a prediction. A state's shares are as the DFT code divides it among the atoms, and another division would give other shares.", "zero_of_the_shifts": "The blank only adds HfO₂ to HfO₂, which should shift nothing, yet its vacuum step lies 0.26 ± 0.05 V from that of the stack with no layer, for an unknown cause. So the zero of these shifts is unsure by about that much, and those from the blank were mostly more negative than the measured ones.", "threshold_shift_of_all_cells_V": {"mean": -0.357, "standard_error": 0.072, "cells": 128, "mean_from_the_stack_with_no_layer": -0.092}, "r2SCAN": {"vacuum_step_hafnia_less_silica_eV": -1.086, "slab_gap_eV": 4.409, "highest_filled_state_shares": {"O": 0.95, "Si": 0.0, "Hf": 0.04, "Y": 0.0, "La": 0.0}, "lowest_empty_state_shares": {"O": 0.39, "Si": 0.0, "Hf": 0.59, "Y": 0.01, "La": 0.01}, "threshold_shift_V": 0.088, "largest_force_left_eV_per_angstrom": 0.367, "dopants": {"La": {"effective_coordination_number": 4.53, "oxygen_bond_angstrom": 2.435, "share_of_its_oxygens_on_Si": 0.4, "share_of_its_oxygens_on_Hf": 0.6}, "Y": {"effective_coordination_number": 4.95, "oxygen_bond_angstrom": 2.264, "share_of_its_oxygens_on_Si": 0.52, "share_of_its_oxygens_on_Hf": 0.52}}, "Si_O_Si_bridges": 41, "oxygens_on_one_Si": 14, "O_O_bonds": 0}, "structure_from_the_learned_potentials": {"cell_angstrom": [10.5, 10.5, 30.0], "elements": "O O Si Si Si Si O Si O O O Si O O O O O O O O Si Si Si Si O O O O O O O Si O O O O O O Si O Si O O O Si Si Si Si O O Si Si Si O O O Si O O O O O O Si Si Si O O O O O O Hf O O O Hf O Hf O O Hf Hf O Hf O O O O Hf O Hf Hf O O O O O O O O O O O O O O O O Hf O O Hf Hf O Hf O O O O Hf Hf Hf O Hf Hf Hf Hf O O O O O O Hf O O O O Hf Hf O O Hf Y O La O La Y Y O O Y O Y O O O O O O Y O", "tags": "01000011111001110101001001000010001001101101101111101111101100010011000011211122222122212221112211222121211111121222211212121221121122211211212111111111111111111111", "positions_angstrom": [[1.488, 1.186, 7.25], [3.466, 1.508, 10.208], [5.208, 3.607, 6.594], [2.001, 6.512, 8.815], [0.108, 1.765, 7.944], [2.524, 10.424, 7.024], [8.841, 3.302, 11.768], [7.177, 1.109, 14.506], [2.545, 3.952, 11.111], [5.976, 2.146, 14.117], [8.69, 1.57, 14.281], [10.142, 4.735, 8.244], [2.964, 9.984, 8.543], [10.169, 6.586, 12.337], [0.184, 7.065, 14.718], [1.277, 9.673, 11.32], [0.076, 7.246, 5.45], [8.06, 7.987, 12.879], [6.92, 10.474, 6.462], [4.477, 9.61, 10.56], [5.449, 0.636, 6.796], [6.545, 5.991, 6.735], [3.273, 5.411, 11.206], [3.738, 6.014, 6.459], [5.057, 3.62, 8.21], [6.939, 10.225, 13.667], [7.717, 6.801, 5.979], [5.443, 2.107, 6.117], [2.614, 6.814, 5.626], [1.752, 9.341, 6.092], [2.438, 6.699, 10.383], [5.653, 4.68, 9.273], [9.348, 0.839, 7.435], [1.266, 7.563, 7.818], [9.072, 7.986, 10.477], [9.539, 5.99, 7.424], [3.376, 6.123, 8.044], [0.59, 4.481, 13.89], [8.155, 4.256, 10.708], [9.103, 8.836, 6.565], [6.708, 8.998, 12.667], [0.442, 1.444, 9.485], [10.342, 3.314, 7.464], [6.717, 3.798, 10.136], [4.337, 2.211, 14.276], [9.23, 7.217, 6.379], [2.806, 2.358, 11.425], [7.893, 5.318, 15.508], [4.639, 5.302, 10.349], [9.148, 4.435, 9.451], [0.521, 0.495, 10.796], [4.172, 0.146, 9.421], [10.231, 5.806, 13.818], [3.894, 0.724, 14.781], [7.029, 9.521, 11.14], [7.834, 5.755, 11.315], [8.71, 7.011, 11.719], [7.96, 9.428, 8.659], [1.236, 1.706, 11.803], [9.416, 0.051, 10.906], [6.523, 4.466, 6.168], [3.907, 4.44, 6.031], [3.986, 0.092, 6.276], [8.353, 9.439, 10.238], [1.427, 7.761, 6.202], [8.323, 10.082, 7.233], [7.669, 3.862, 16.109], [3.448, 6.148, 12.607], [5.176, 6.732, 6.268], [1.083, 5.178, 8.855], [6.45, 5.825, 8.386], [5.37, 0.556, 8.416], [7.738, 1.776, 20.354], [2.247, 5.483, 20.887], [7.533, 4.234, 22.728], [8.656, 5.361, 14.077], [6.374, 9.433, 19.461], [9.221, 5.521, 20.861], [7.534, 8.015, 24.106], [0.539, 6.768, 22.525], [4.034, 4.24, 22.737], [5.784, 5.35, 23.011], [4.032, 8.018, 24.112], [6.194, 8.78, 17.542], [5.784, 0.106, 23.019], [0.534, 4.239, 22.737], [9.284, 1.469, 24.499], [7.419, 3.086, 18.733], [2.283, 1.474, 24.507], [4.034, 2.77, 24.13], [5.784, 1.471, 24.497], [0.528, 4.573, 20.286], [7.479, 6.562, 20.446], [4.161, 5.38, 18.731], [2.284, 9.166, 24.543], [2.284, 3.918, 24.55], [2.444, 5.834, 16.339], [0.458, 0.17, 18.741], [9.28, 3.914, 24.548], [0.537, 9.493, 22.727], [4.026, 1.521, 22.544], [9.037, 5.835, 16.64], [2.282, 6.724, 24.49], [3.878, 3.344, 15.326], [7.532, 1.516, 22.542], [9.585, 2.913, 20.089], [2.273, 8.698, 13.767], [5.795, 5.365, 20.873], [5.849, 2.753, 20.701], [5.726, 4.132, 19.211], [9.162, 8.562, 16.805], [4.022, 6.769, 22.526], [7.665, 7.46, 17.362], [0.536, 8.016, 24.111], [5.786, 9.162, 24.538], [2.284, 0.112, 23.024], [7.534, 9.489, 22.72], [0.29, 5.039, 18.383], [5.652, 7.807, 20.397], [4.032, 9.493, 22.727], [2.312, 9.816, 18.65], [0.534, 2.769, 24.131], [4.282, 1.447, 20.315], [9.285, 6.719, 24.479], [0.479, 1.352, 20.343], [9.284, 5.35, 23.011], [2.283, 5.356, 23.015], [3.872, 6.663, 20.272], [5.914, 0.297, 20.933], [5.787, 3.916, 24.549], [7.201, 5.693, 18.617], [2.392, 0.422, 20.657], [5.782, 6.722, 24.477], [0.536, 1.521, 22.544], [7.534, 2.767, 24.127], [1.66, 2.958, 19.836], [9.247, 0.465, 20.975], [9.282, 9.159, 24.536], [2.814, 0.606, 17.128], [8.96, 3.892, 17.732], [9.285, 0.106, 23.02], [1.577, 8.818, 17.025], [7.532, 6.763, 22.523], [2.367, 9.939, 15.464], [9.336, 0.324, 16.876], [10.001, 2.44, 17.062], [4.122, 6.75, 15.006], [4.049, 8.801, 15.869], [2.63, 3.727, 17.315], [0.163, 8.902, 13.399], [3.347, 8.421, 11.863], [2.766, 8.043, 19.477], [5.33, 8.241, 12.92], [5.083, 0.054, 16.724], [6.706, 6.418, 15.702], [0.598, 6.899, 16.888], [8.035, 8.116, 19.343], [3.668, 2.348, 12.777], [4.48, 10.36, 18.947], [0.423, 10.398, 14.915], [7.116, 0.674, 16.075], [4.354, 2.665, 18.662], [10.126, 2.684, 13.264], [7.63, 0.434, 18.861]]}, "structure_after_r2SCAN": {"cell_angstrom": [10.5, 10.5, 30.0], "elements": "O O Si Si Si Si O Si O O O Si O O O O O O O O Si Si Si Si O O O O O O O Si O O O O O O Si O Si O O O Si Si Si Si O O Si Si Si O O O Si O O O O O O Si Si Si O O O O O O Hf O O O Hf O Hf O O Hf Hf O Hf O O O O Hf O Hf Hf O O O O O O O O O O O O O O O O Hf O O Hf Hf O Hf O O O O Hf Hf Hf O Hf Hf Hf Hf O O O O O O Hf O O O O Hf Hf O O Hf Y O La O La Y Y O O Y O Y O O O O O O Y O", "tags": "01000011111001110101001001000010001001101101101111101111101100010011000011211122222122212221112211222121211111121222211212121221121122211211212111111111111111111111", "positions_angstrom": [[1.488, 1.186, 7.25], [3.445, 1.473, 10.178], [5.208, 3.607, 6.594], [2.001, 6.512, 8.815], [0.108, 1.765, 7.944], [2.524, 10.424, 7.024], [8.795, 3.208, 11.736], [7.528, 0.709, 14.287], [2.619, 3.88, 11.05], [6.36, 1.799, 13.84], [9.0, 0.805, 13.651], [10.142, 4.735, 8.244], [2.964, 9.984, 8.543], [10.452, 6.548, 12.05], [0.596, 6.941, 14.45], [1.28, 9.707, 11.282], [0.076, 7.246, 5.45], [8.326, 7.874, 12.837], [6.92, 10.474, 6.462], [4.552, 9.612, 10.542], [5.449, 0.636, 6.796], [6.545, 5.991, 6.735], [3.282, 5.346, 11.175], [3.738, 6.014, 6.459], [5.057, 3.62, 8.21], [6.854, 9.753, 13.893], [7.717, 6.801, 5.979], [5.443, 2.107, 6.117], [2.614, 6.814, 5.626], [1.752, 9.341, 6.092], [2.461, 6.664, 10.38], [5.653, 4.68, 9.273], [9.348, 0.839, 7.435], [1.266, 7.563, 7.818], [9.135, 7.96, 10.358], [9.539, 5.99, 7.424], [3.376, 6.123, 8.044], [1.014, 4.37, 13.488], [8.166, 4.219, 10.694], [9.103, 8.836, 6.565], [6.86, 8.716, 12.652], [0.468, 1.518, 9.49], [10.342, 3.314, 7.464], [6.706, 3.808, 10.152], [4.714, 1.96, 14.064], [9.23, 7.217, 6.379], [2.832, 2.301, 11.434], [8.448, 4.996, 15.206], [4.661, 5.339, 10.337], [9.153, 4.396, 9.439], [0.531, 0.541, 10.788], [4.172, 0.146, 9.421], [10.712, 5.732, 13.472], [4.218, 0.496, 14.567], [7.146, 9.451, 11.227], [7.965, 5.732, 11.303], [8.934, 6.953, 11.6], [7.96, 9.428, 8.659], [1.25, 1.726, 11.836], [9.441, 0.06, 10.779], [6.523, 4.466, 6.168], [3.907, 4.44, 6.031], [3.986, 0.092, 6.276], [8.405, 9.422, 10.218], [1.427, 7.761, 6.202], [8.323, 10.082, 7.233], [8.529, 3.414, 15.547], [3.466, 6.034, 12.596], [5.176, 6.732, 6.268], [1.083, 5.178, 8.855], [6.45, 5.825, 8.386], [5.37, 0.556, 8.416], [8.351, 1.449, 20.116], [2.851, 5.164, 20.633], [8.155, 3.922, 22.485], [9.145, 5.182, 13.757], [6.915, 9.111, 19.18], [9.824, 5.229, 20.623], [8.156, 7.703, 23.864], [1.16, 6.456, 22.283], [4.656, 3.927, 22.495], [6.406, 5.038, 22.769], [4.654, 7.706, 23.87], [6.707, 8.43, 17.248], [6.406, -0.206, 22.777], [1.156, 3.926, 22.495], [9.905, 1.157, 24.257], [8.021, 2.742, 18.424], [2.904, 1.162, 24.264], [4.655, 2.458, 23.888], [6.406, 1.159, 24.255], [1.102, 4.294, 20.041], [8.078, 6.244, 20.198], [4.79, 5.067, 18.483], [2.906, 8.854, 24.301], [2.905, 3.606, 24.308], [2.895, 5.502, 16.125], [1.026, -0.142, 18.576], [9.902, 3.602, 24.306], [1.158, 9.18, 22.485], [4.648, 1.208, 22.302], [9.539, 5.51, 16.36], [2.904, 6.411, 24.248], [4.421, 3.117, 15.153], [8.154, 1.204, 22.299], [10.16, 2.619, 19.884], [2.402, 8.758, 13.548], [6.414, 5.037, 20.63], [6.478, 2.422, 20.457], [6.333, 3.794, 18.975], [9.63, 8.23, 16.541], [4.644, 6.456, 22.284], [8.171, 7.104, 17.112], [1.157, 7.704, 23.869], [6.408, 8.85, 24.296], [2.906, -0.2, 22.782], [8.156, 9.177, 22.478], [0.797, 4.75, 18.135], [6.269, 7.485, 20.159], [4.654, 9.181, 22.485], [2.882, 9.491, 18.457], [1.155, 2.457, 23.889], [4.905, 1.111, 20.065], [9.907, 6.407, 24.236], [1.088, 1.078, 20.135], [9.906, 5.038, 22.768], [2.905, 5.044, 22.773], [4.495, 6.321, 20.042], [6.53, -0.041, 20.685], [6.409, 3.604, 24.307], [7.806, 5.337, 18.371], [3.006, 0.144, 20.426], [6.404, 6.41, 24.235], [1.157, 1.209, 22.302], [8.155, 2.455, 23.885], [2.214, 2.684, 19.527], [9.86, 0.163, 20.741], [9.904, 8.847, 24.294], [3.386, 0.28, 16.969], [9.567, 3.566, 17.456], [9.907, -0.206, 22.778], [2.067, 8.498, 16.898], [8.154, 6.45, 22.281], [2.734, 9.692, 15.313], [9.859, -0.032, 16.856], [10.624, 2.119, 16.869], [4.571, 6.32, 14.776], [4.404, 8.445, 15.556], [3.169, 3.394, 17.152], [0.276, 9.019, 13.371], [3.5, 8.311, 11.786], [3.439, 7.746, 19.293], [5.537, 7.828, 12.724], [5.583, -0.37, 16.341], [7.167, 5.948, 15.499], [1.095, 6.607, 16.6], [8.588, 7.779, 19.051], [3.864, 2.245, 12.678], [5.083, 10.042, 18.681], [0.764, 10.218, 15.054], [7.638, 0.54, 15.9], [4.926, 2.36, 18.466], [9.984, 2.761, 13.355], [8.245, 0.078, 18.65]]}, "run_times": ["melt and quench of 2 cells with the learned potential PET-MAD, 64 runs (164 atoms): 2,254 to 5,238 s each on 4 vCPUs (AMD EPYC, Intel Xeon).", "r²SCAN relaxation, 128 runs (164 atoms): 128 to 759 s each on 16 vCPUs (AMD EPYC, Intel Xeon).", "HSE06 single point, 4 runs (164 atoms): 476 to 512 s each on 16 vCPUs (AMD EPYC)."]}